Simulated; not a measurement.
{"material": "HfZn₂ on AlGaN₂(0001)", "family": "contacts to nitride semiconductors", "design": {"semiconductor": "AlGaN2", "face": "(0001)", "contact": "HfZn2"}, "name": "HfZn₂ on AlGaN₂(0001)", "semiconductor": "AlGaN2", "semiconductor_face": "(0001)", "contact": "HfZn2", "contact_structure": "relaxed from COD 7221109", "contact_space_group": "Fd-3m", "spin": "none, so any magnetic order is left out", "terminating_element": null, "segregated_element": null, "method": "Periodic cells of alternating semiconductor and contact, each with two interfaces and its own orientation of the contact, which takes the strain. The learned potential PET-MAD chose each cell's endings and arrangement. Our DFT code then relaxed all but the semiconductor's middle in r²SCAN (PAW, 480 eV). A barrier joins r²SCAN's Fermi level to the bulk's HSE06 band edges through the electrostatic potential in that middle, with spin–orbit coupling in the valence edge. It is the named face's, and the interface energy is the mean of that face's and the opposite one's. The interface energy is against the bulk semiconductor and the strained contact, whose strain energy is the learned potential's, at the chemical potentials given, which are in the middle of any range that is left free, and against the pure element for any added atoms. That with no reservoir has each cell at the potentials that favour it least, of those that the two crystals allow with the difference between the two mixed elements held as given. A relaxation has settled once its forces are under 0.12 eV/Å and the next step promises under 0.03 eV, or once they are under 0.35 eV/Å and two steps have gained under 0.03 eV.", "check_against_measurements": {"summary": "This method failed its comparison with measurements on such contacts. Against published electron barriers of 13 contacts on GaN and AlN, it was 1.16 eV off (root mean square), though studies of n-type and p-type layers differ by more than that among themselves. Within one study, the difference between two contacts was 1.00 eV off, which is worse than the 0.42 eV of predicting none. AlGaN₂, BN, most compounds and interface energies are unchecked. That comparison came before the search was made to favour stoichiometric faces, and a rerun of most of its cases was still worse than predicting none. The calculated gaps of GaN and AlN are 3.15 and 5.61 eV, against a measured 3.43 (Liu et al., MRS Proceedings) and 6.02 (Physical Review B 82, 075208, 2010). So these values are this method's, and aren't known to be a real contact's.", "properties": {}}, "notes": ["across this face the ordered alloy is a stack of pure planes, and each face is tried with only three of its four endings, so which parent compound's layer the contact meets, and a surplus of up to a plane, needn't be a preference", "on this polar face the barrier is rough, as the potential's slope in the semiconductor's middle is followed in a straight line to the face", "every interface is clean and at 0 K; the search lets the outer 3 to 4 Å of each crystal mix, which for a reactive metal can take up most or all of the contact, as that may be only 11 Å thick", "the search is short and can miss the lowest arrangement, and the barriers have no image lowering or band bending", "the k-mesh is shifted to leave out the zone's centre, so states at a band's very edge aren't sampled; a negative barrier means that the Fermi level lies in the band, and its size is rough", "VASP supplied the band edges' small steps from the k-mesh to the true extrema, and the spin–orbit shift", "the two mixed elements' chemical potentials differ as the energies of formation of AlN and GaN do, or as nearly as the contact allows", "in choosing the cells, any more or less N than a stoichiometric face has was priced at whichever end of the semiconductor's range of chemical potentials favours it least", "AlGaN₂ is an ordered crystal, which stands for the alloy with equal parts", "the search could add or remove outer atoms, so the element that meets the contact needn't be the one that usually ends this face"], "caution": "Some of these results are doubtful; see the notes after them.", "electron_barrier_eV": 1.27, "hole_barrier_eV": 2.92, "hse06_band_gap_eV": 4.18, "interface_energy_J_per_m2": -0.84, "interface_energy_with_no_reservoir_J_per_m2": 0.15, "values_are": "means over the cells", "cells_without_a_result": 0, "barrier_standard_error_eV": 0.27, "barrier_standard_error_is": "from the 0.27 eV by which such a contact's cells usually scatter", "chemical_potentials_against_the_elements_eV": {"Al": -2.6, "Ga": -0.65, "N": -0.65, "Hf": -0.38, "Zn": -0.19}, "cells": [{"contact_face": "(111)", "contact_strains_percent": [5.8, 5.8], "area_angstrom2": 25.7, "formula": "Al12Ga11Hf8N27Zn13", "electron_barrier_eV": 1.27, "hole_barrier_eV": 2.92, "interface_energy_J_per_m2": -0.84, "rough_electron_barrier_at_the_opposite_face_eV": 2.44, "k_mesh": [6, 6, 1], "largest_force_eV_per_angstrom": 0.103, "relaxation_settled": true, "thickest_mixed_layer_angstrom": 0.0, "contact_atoms": 21, "contact_atoms_over_3.6_angstrom_from_the_semiconductors": 10, "structure_from_the_learned_potential": {"lattice_angstrom": [[0.0, 5.448, 0.0], [-4.718, -2.724, 0.0], [-0.009, -0.003, 35.154]], "species": ["Zn", "Zn", "Zn", "Hf", "Zn", "Hf", "N", "N", "N", "Ga", "Ga", "N", "N", "N", "Al", "Al", "Al", "N", "N", "N", "Ga", "Ga", "Ga", "N", "N", "N", "Al", "Al", "Al", "N", "N", "N", "Ga", "Ga", "Ga", "N", "N", "N", "Al", "Al", "Al", "N", "N", "N", "Ga", "Ga", "Ga", "N", "N", "N", "Al", "Al", "Al", "N", "N", "N", "Hf", "Zn", "Hf", "Zn", "Zn", "Zn", "Hf", "Zn", "Hf", "Zn", "Zn", "Zn", "Hf", "Zn", "Hf"], "cartesian_positions_angstrom": [[-3.959, 0.532, -14.095], [-1.603, 1.757, -14.086], [-3.848, 3.181, -14.09], [-1.56, -0.908, -12.399], [-4.692, -0.892, -12.264], [-3.145, 1.813, -11.186], [-0.208, 0.046, -10.737], [-3.088, -0.21, -10.738], [-1.427, 2.876, -10.737], [-0.005, 1.811, -9.781], [-1.576, 4.534, -9.696], [-0.001, 1.815, -7.911], [-1.573, -0.908, -7.847], [-3.146, 1.815, -7.924], [-3.153, 0.065, -7.312], [-1.626, 2.685, -7.312], [-4.658, 2.696, -7.312], [-3.151, -0.003, -5.429], [-0.002, 0.006, -5.428], [-1.569, 2.723, -5.428], [-4.719, -0.908, -4.754], [-1.574, 4.541, -4.762], [-3.146, 1.816, -4.759], [-4.718, -0.908, -2.798], [-1.573, 4.54, -2.798], [-3.145, 1.816, -2.798], [-3.145, 0.0, -2.226], [0.0, 0.0, -2.226], [-1.573, 2.724, -2.226], [-3.145, 0.0, -0.334], [0.0, 0.0, -0.334], [-1.573, 2.724, -0.334], [-4.718, -0.908, 0.334], [-1.573, 4.54, 0.334], [-3.145, 1.816, 0.334], [-4.718, -0.908, 2.3], [-1.573, 4.54, 2.3], [-3.145, 1.816, 2.3], [-3.145, 0.0, 2.872], [0.0, 0.0, 2.872], [-1.573, 2.724, 2.872], [-3.144, -0.004, 4.776], [-0.007, 0.001, 4.776], [-1.571, 2.73, 4.776], [-4.719, -0.907, 5.419], [-1.574, 4.541, 5.436], [-3.146, 1.817, 5.406], [-3.145, 1.815, 7.365], [0.0, 1.816, 7.397], [-1.573, -0.908, 7.448], [-1.581, 2.695, 7.948], [-4.689, 2.732, 7.949], [-3.167, 0.021, 7.951], [-1.641, 2.661, 9.851], [-4.632, 2.699, 9.85], [-3.169, 0.087, 9.854], [-1.572, 4.54, 10.584], [-0.003, 1.815, 10.723], [-3.146, 1.818, 10.949], [-0.795, 0.506, 13.074], [-0.742, 3.163, 13.075], [-3.186, -0.937, 13.078], [-3.146, 1.817, 14.43], [-1.571, -0.903, 15.044], [-4.719, -0.907, 15.544], [-2.362, 3.177, 17.033], [-2.363, 0.464, 17.036], [-4.711, 1.822, 17.036], [-0.001, 1.82, 18.565], [-3.142, 1.824, 19.049], [-1.574, 4.544, 19.577]]}, "structure_relaxed_in_r2scan": {"lattice_angstrom": [[0.0, 5.448, 0.0], [-4.718, -2.724, 0.0], [-0.03, -0.06, 35.194]], "species": ["Zn", "Zn", "Zn", "Hf", "Zn", "Hf", "N", "N", "N", "Ga", "Ga", "N", "N", "N", "Al", "Al", "Al", "N", "N", "N", "Ga", "Ga", "Ga", "N", "N", "N", "Al", "Al", "Al", "N", "N", "N", "Ga", "Ga", "Ga", "N", "N", "N", "Al", "Al", "Al", "N", "N", "N", "Ga", "Ga", "Ga", "N", "N", "N", "Al", "Al", "Al", "N", "N", "N", "Hf", "Zn", "Hf", "Zn", "Zn", "Zn", "Hf", "Zn", "Hf", "Zn", "Zn", "Zn", "Hf", "Zn", "Hf"], "cartesian_positions_angstrom": [[-4.012, 0.557, -14.12], [-1.599, 1.728, -14.116], [-3.83, 3.23, -14.117], [-1.574, -0.887, -12.425], [-4.712, -0.874, -12.274], [-3.143, 1.818, -11.22], [-0.207, 0.047, -10.729], [-3.084, -0.202, -10.722], [-1.424, 2.875, -10.726], [0.001, 1.811, -9.802], [-1.57, 4.536, -9.697], [0.001, 1.814, -7.908], [-1.571, -0.91, -7.834], [-3.145, 1.815, -7.888], [-3.152, 0.059, -7.32], [-1.62, 2.684, -7.319], [-4.66, 2.7, -7.319], [-3.149, -0.008, -5.418], [-0.003, 0.006, -5.417], [-1.564, 2.722, -5.418], [-4.718, -0.909, -4.759], [-1.572, 4.539, -4.769], [-3.145, 1.815, -4.772], [-4.718, -0.908, -2.798], [-1.573, 4.54, -2.798], [-3.145, 1.816, -2.798], [-3.145, 0.0, -2.226], [0.0, 0.0, -2.226], [-1.573, 2.724, -2.226], [-3.145, 0.0, -0.334], [0.0, 0.0, -0.334], [-1.573, 2.724, -0.334], [-4.718, -0.908, 0.334], [-1.573, 4.54, 0.334], [-3.145, 1.816, 0.334], [-4.718, -0.908, 2.3], [-1.573, 4.54, 2.3], [-3.145, 1.816, 2.3], [-3.145, 0.0, 2.872], [0.0, 0.0, 2.872], [-1.573, 2.724, 2.872], [-3.142, -0.003, 4.768], [-0.004, 0.001, 4.769], [-1.569, 2.729, 4.768], [-4.717, -0.907, 5.427], [-1.572, 4.541, 5.438], [-3.144, 1.817, 5.414], [-3.143, 1.818, 7.361], [0.002, 1.818, 7.393], [-1.571, -0.906, 7.42], [-1.577, 2.705, 7.961], [-4.693, 2.731, 7.959], [-3.159, 0.019, 7.962], [-1.633, 2.688, 9.842], [-4.644, 2.692, 9.839], [-3.146, 0.08, 9.845], [-1.567, 4.546, 10.638], [0.0, 1.816, 10.774], [-3.14, 1.822, 10.917], [-0.839, 0.551, 13.083], [-0.697, 3.174, 13.077], [-3.206, -0.989, 13.079], [-3.16, 1.811, 14.412], [-1.579, -0.912, 15.026], [-4.721, -0.884, 15.546], [-2.376, 3.159, 17.027], [-2.377, 0.456, 17.028], [-4.722, 1.819, 17.032], [-0.03, 1.78, 18.563], [-3.163, 1.795, 19.064], [-1.59, 4.501, 19.564]]}}], "notes_on_the_results": {"notes": ["in cell 1 the two interfaces together hold much more N than the semiconductor's formula gives, as the search could add and remove atoms; a real contact with less N to draw on could have another barrier", "a negative interface energy may mean that the two crystals gain by reacting, or may come from where a free chemical potential was put in its range. The barrier is that of the arrangements found, and another search could give a different one", "the search could add or remove atoms at the chemical potentials given, as if from a reservoir, and the interface energy includes what that gained; had the two crystals been their only source, with pure elements left over or the alloy's proportions shifted, the same cells would give 0.15 J/m², or less if those elements reacted in turn"]}, "run_times": ["structure search with the learned potential PET-MAD, 3 runs (71 to 176 atoms): 269 to 851 s each on 16 vCPUs (AMD EPYC, Intel Xeon).", "r²SCAN relaxation in our DFT code (71 atoms): 211 s on 16 vCPUs (Intel Xeon).", "r²SCAN single point in our DFT code (71 atoms): 183 s on 16 vCPUs (AMD EPYC)."]}